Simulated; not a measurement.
{"formula": "KNa4Br5", "space_group": "C2/m", "property": "relaxed structure and formation energy", "method": {"name": "r²SCAN+rVV10", "program": "dft"}, "notes": ["A learned potential took the relaxation's first steps, and DFT finished it. No distortion of lower symmetry was looked for, except any that an order of spins or orbitals brings, so the crystal may be unstable against one.", "The hull is built from a list of measured and predicted phases of these elements, in the same method. Most of those were relaxed by a learned potential and then loosely by DFT, which in a few left the potential's cell as it was.", "A label such as Na1 counts that element's sites, in the structure's order.", "The formation energy is relative to bcc K, bcc Na and solid Br₂.", "Our list of phases has no other structure of this formula, so none was compared.", "The gap of a halide in r²SCAN+rVV10 is typically 25 to 35% too narrow, by our tests."], "structure": {"cell": {"a": 14.152, "b": 4.249, "c": 10.49, "beta": 119.52}, "sites": [["K", "2a", 0, 0, 0], ["Na", "4i", 0.2017, 0, 0.7928], ["Na", "4i", 0.4036, 0, 0.5995], ["Br", "2c", 0, 0, 0.5], ["Br", "4i", 0.2055, 0, 0.3139], ["Br", "4i", 0.3905, 0, 0.111]], "relaxed_in": "r²SCAN+rVV10", "before_relaxation": {"source": "a calculated one from the Alexandria database", "space_group": "C2/m", "cell": {"a": 14.478, "b": 4.343, "c": 10.737, "beta": 119.47}, "sites": [["K", "2a", 0, 0, 0], ["Na", "4i", 0.2, 0, 0.7919], ["Na", "4i", 0.4021, 0, 0.5979], ["Br", "2c", 0, 0, 0.5], ["Br", "4i", 0.2055, 0, 0.3128], ["Br", "4i", 0.3916, 0, 0.112]]}}, "values": {"formation_energy_eV_per_atom": -1.822, "energy_above_hull_meV_per_atom": 14, "cohesive_energy_eV_per_atom": 3.11, "band_gap_eV": 4.92, "gap_is_direct": true, "least_direct_gap_eV": 4.92, "density_g_per_cm3": 3.21, "volume_Å3_per_atom": 27.44, "magnetic_order": "none", "dimensions_of_bonding": 3, "is_polar": false, "nearest_neighbours_Å": {"Na–Br": 2.92, "K–Br": 3.14}, "neighbours": {"K": "6 Br (2 at 3.14 and 4 at 3.17 Å) [KBr₆ octahedron, angles 84 to 96°]", "Na1": "6 Br (2 at 2.92, 3 at 2.99 and 1 at 3.08 Å) [NaBr₆ octahedron, angles 86 to 96°]", "Na2": "6 Br at 2.93 to 3.02 Å [NaBr₆ octahedron, angles 86 to 95°]", "Br1": "6 Na (4 at 2.98 and 2 at 2.99 Å)", "Br2": "5 Na (1 at 2.93, 2 at 2.99 and 2 at 3.02 Å) and 1 K at 3.14 Å", "Br3": "4 Na (2 at 2.92, 1 at 3.00 and 1 at 3.08 Å) and 2 K at 3.17 Å"}, "lowest_mixture_of_other_formulas": [{"formula": "NaBr", "space_group": "Fm-3m", "share_of_atoms": 0.8, "formation_energy_eV_per_atom": -1.8, "structure_is_from": "the Materials Project"}, {"formula": "KBr", "space_group": "Fm-3m", "share_of_atoms": 0.2, "formation_energy_eV_per_atom": -1.979, "structure_is_from": "the Materials Project"}], "energy_above_that_mixture_meV_per_atom": 14}, "notes_on_the_results": {"notes": ["Through its 6 Br, Na1 shares edges with 9 Na, and corners with 4 Na (Na–Br–Na 171 to 180°). Through its 6 Br, Na2 shares edges with 10 Na, and corners with 5 Na (Na–Br–Na 171 to 180°). That count leaves out K.", "The relaxed crystal is itself among the listed phases, one from Alexandria.", "No moments survive from a start with parallel spins.", "The band gap is direct, at Γ."], "on_the_method": {"known_error": "On compounds with a large volume per atom in our tests, it missed measured formation enthalpies by 0.06 eV per atom and volumes by 1.7% on average. Its competing phases and elements may have used any of our builds. Put on one zero, their energies agreed within 0.13 meV per atom in nine of ten, but about one magnetic run in fifty ended in another state."}}, "run_times": {"relaxation_and_ground_state": ["The learned potential PET-MAD, first guess at the structure, which DFT may not use (10 atoms): 17 s on 4 vCPUs (AMD EPYC).", "r²SCAN+rVV10 single point (10 atoms, 36 k-points, spin-polarised): 15 s on 4 vCPUs (Intel Xeon).", "r²SCAN+rVV10 single point (10 atoms, 144 k-points): 8 s on 16 vCPUs (AMD EPYC).", "r²SCAN+rVV10 relaxation (10 atoms, 36 k-points, 4 steps): 8 s on 16 vCPUs (Intel Xeon).", "r²SCAN+rVV10 single point with band energies (10 atoms, 36 k-points, bands at 86 k-points): 7 s on 16 vCPUs (Intel Xeon).", "r²SCAN+rVV10 single point with band energies (10 atoms, 36 k-points, bands at 5 k-points): 6 s on 4 vCPUs (Intel Xeon).", "Together these used 8.7 vCPU-minutes."]}}